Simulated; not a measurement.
{"formula": "Gd2FeSbO7", "space_group": "Imma", "property": "altermagnetism and spin splitting", "method": {"name": "r²SCAN+U (U = 2.5 eV on Fe)", "program": "dft", "known_error": "Its classing of a given order agreed with a second analysis for all 137 antiferromagnets in our tests, and r²SCAN overstated the largest splitting by 40% in the one metal that we set against photoemission (Yang et al., arXiv:2405.12575)."}, "notes": ["These values belong to the calculated collinear order, which may well not be the real one, and another order would have others.", "The remaining notes are on the crystal's structure and ground state.", "In our tests on oxides, the gap in r²SCAN with a U missed measured ones by 0.5 eV on average, and was about as often too wide as too narrow.", "r²SCAN+U can choose the wrong magnetic order, or give one to a crystal that really has none."], "caution": "The crystal's structure or ground state is in some doubt; see the notes after the results.", "structure": {"cell": {"a": 7.253, "b": 7.364, "c": 10.297}, "sites": [["Gd", "4a", 0, 0, 0], ["Gd", "4c", 0.25, 0.25, 0.25], ["Fe", "4d", 0.25, 0.25, 0.75], ["Sb", "4b", 0, 0, 0.5], ["O", "4e", 0, 0.25, 0.1265], ["O", "4e", 0, 0.25, 0.4234], ["O", "4e", 0, 0.25, 0.8356], ["O", "16j", 0.2016, 0.0374, 0.6253]], "relaxed_in": "r²SCAN+U (U = 2.5 eV on Fe)", "starting_structure": "a calculated one from the Materials Project"}, "values": {"is_altermagnet": true, "largest_spin_moment_within_a_sphere_μB": 6.85, "wave_type": "d", "mean_splitting_in_the_top_1_eV_of_filled_states_eV": 0.055, "mean_splitting_in_the_bottom_1_eV_of_empty_states_eV": 0.02, "largest_splitting_in_those_filled_states_eV": 0.45, "is_clearly_below_other_sorts_of_order": false, "best_other_order_less_best_altermagnet_meV_per_magnetic_atom": 0.5}, "ground_state": {"method": "r²SCAN+U", "program": "dft", "energy_above_hull_meV_per_atom": 0, "magnetic_order": "antiferromagnetic", "kind_of_order_is_decided_in_this_method": false}, "notes_on_the_results": {"notes": ["In the calculated order, Fe spins are opposed in all of the Fe–Fe pairs at 3.63 Å. In the calculated order, Gd spins are opposed in all of the Gd2–Gd2 pairs at 3.63 Å and in half of the Gd1–Gd2 pairs at 3.65 Å. An element's sites are numbered as they come in the structure. The real crystal's pattern can be another.", "It is an altermagnet, of d-wave type. No translation or inversion takes one spin's atoms to the other's, but a twofold rotation does. So the two spins' bands are split, with a sign that changes across two surfaces through Γ. Of the orders that were searched, the best that isn't an altermagnet lies within 0.5 meV per Gd or Fe atom of it, which is too close to rank. An order that alternates from cell to cell is no altermagnet. For each of the 5 distinct ways to double the cell, the one that is most like this order was also run, with no atom moved from this order's own relaxed structure. The lowest of those, which alternates across the (011) planes, lies 2 meV per Gd or Fe atom higher. The energy that is given for the best other order counts the lowest of the doubled cells too.", "The splittings leave out spin–orbit coupling, and are between each band and the same band of the other spin at its k-point. A mean splitting is over a mesh of 251 k-points that is skewed to keep off the planes where symmetry allows no splitting. The largest splitting found in the top 1 eV of the filled states is 0.45 eV, between −1.14 and −0.69 eV from the valence top, at the zone-boundary point k = (0.5, 0, 0.5). Bands are paired in order of energy, which understates a splitting where they cross. Here k is in the reciprocal axes of the conventional cell.", "The remaining notes are on the crystal's structure and ground state.", "The magnetic order is undecided, since the lowest states are too close to rank with confidence."]}, "run_times": {"this_property": ["r²SCAN+U single point with band energies (22 atoms, 5×5×5 k-mesh, bands at 125 k-points, spin-polarised): 65 s on 16 vCPUs (Intel Xeon).", "r²SCAN+U single point, 6 runs (spin-polarised): from 28 s (22 atoms, 4×4×4 k-mesh) to 57 s (44 atoms, 32 k-points) on 16 vCPUs (Intel Xeon), summing to 4.5 min.", "Together these used 89 vCPU-minutes."]}}